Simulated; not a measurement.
{"formula": "Ni9S10", "space_group": "P-1", "property": "magnetic ground state among collinear orders", "method": {"name": "r²SCAN", "program": "dft", "known_error": "On metals of V to Ni other than oxides and halides in our tests, it told rightly whether a magnet has a net moment or is an antiferromagnet in 82 of 96, made strong magnets' net moments 14% too large on average, and gave moments to 13 of 22 that have no magnetic order. Its competing phases and elements may have used any of our builds. Put on one zero, their energies agreed within 0.13 meV per atom in nine of ten, but about one magnetic run in fifty ended in another state."}, "notes": ["The moments are spins alone, and a site's is that within a sphere whose radius is about 0.4 of its atom's shortest bond.", "A label such as Ni1 counts that element's sites, in the structure's order.", "The polarisation is averaged over about 0.1 eV.", "Moments that are too large can reverse the polarisation's sign, as they do in iron.", "In our tests r²SCAN made most magnetic metals' net moments too large, a few by over half. A weak moment can be several times too large, and even a large one may not be real.", "Without a U, r²SCAN can turn an insulating sulfide or selenide with moments into a metal, as r²SCAN did GaV₄S₈ in our tests, though most such metals had no gap in HSE06 either."], "caution": "Some of these results are doubtful; see the notes after them.", "structure": {"cell": {"a": 6.362, "b": 5.955, "c": 7.949, "alpha": 111.93, "beta": 102.1, "gamma": 90.07}, "sites": [["Ni", "1a", 0, 0, 0], ["Ni", "2i", 0.0986, 0.3065, 0.607], ["Ni", "2i", 0.2184, 0.5883, 0.1888], ["Ni", "2i", 0.3044, 0.8985, 0.8038], ["Ni", "2i", 0.3973, 0.1892, 0.4006], ["S", "2i", 0.048, -0.0209, 0.3008], ["S", "2i", 0.1373, 0.6218, 0.9014], ["S", "2i", 0.2526, 0.5811, 0.4982], ["S", "2i", 0.3487, 0.2092, 0.1049], ["S", "2i", 0.4498, 0.1835, 0.6986]], "relaxed_in": "r²SCAN", "starting_structure": "a calculated one from the Alexandria database"}, "values": {"magnetic_order": "ferrimagnetic", "kind_of_order_is_decided_in_this_method": true, "net_moment_μB_per_formula_unit": 0.52, "magnetisation_T": 0.022, "site_moments_μB": {"Ni1": 0.95, "Ni2": -1.12, "Ni3": 1.1, "Ni4": -1.11, "Ni5": 0.98}, "spin_polarisation_at_fermi_level_percent": 39, "list_of_orders": [{"order": "the ground state's order (spins opposed in all of the Ni1–Ni4 pairs at 2.67 Å, all of the Ni4–Ni5 pairs at 2.68 Å, all of the Ni2–Ni5 pairs at 2.69 Å, all of the Ni2–Ni3 pairs at 2.78 Å, none of the Ni5–Ni5 pairs at 3.33 Å, none of the Ni2–Ni4 pairs at 3.41 Å, all of the Ni1–Ni2 pairs at 4.29 Å, all of the Ni2–Ni5 pairs at 4.29 Å and all of the Ni4–Ni5 pairs at 4.31 Å)", "energy_meV_per_magnetic_atom": 0}, {"order": "spins opposed in all of the Ni1–Ni4 pairs at 2.67 Å, half of the Ni4–Ni5 pairs at 2.68 Å, half of the Ni2–Ni5 pairs at 2.69 Å, all of the Ni2–Ni3 pairs at 2.78 Å, all of the Ni5–Ni5 pairs at 3.33 Å, none of the Ni2–Ni4 pairs at 3.41 Å, all of the Ni1–Ni2 pairs at 4.29 Å, half of the Ni2–Ni5 pairs at 4.29 Å and half of the Ni4–Ni5 pairs at 4.31 Å", "energy_meV_per_magnetic_atom": 34}, {"order": "spins opposed in all of the Ni1–Ni4 pairs at 2.67 Å, all of the Ni4–Ni5 pairs at 2.68 Å, all of the Ni2–Ni5 pairs at 2.69 Å, half of the Ni2–Ni3 pairs at 2.78 Å, none of the Ni5–Ni5 pairs at 3.33 Å, none of the Ni2–Ni4 pairs at 3.41 Å, all of the Ni1–Ni2 pairs at 4.29 Å, all of the Ni2–Ni5 pairs at 4.29 Å and all of the Ni4–Ni5 pairs at 4.31 Å", "energy_meV_per_magnetic_atom": 36}]}, "ground_state": {"method": "r²SCAN", "program": "dft", "energy_above_hull_meV_per_atom": 39}, "notes_on_the_results": {"notes": ["By their coarse meshes of k-points, the list's energies can be several meV off.", "Spins are opposed in all of the Ni1–Ni4 pairs at 2.67 Å and in all of the Ni4–Ni5 pairs at 2.68 Å.", "This is the lowest state found from 64 collinear starts. The list's distances and energies, per Ni, are from rougher runs with fewer k-points, on the structure relaxed from parallel spins. Some spins of a parallel start turned over by themselves, so there is no relaxed parallel state to compare with. The list leaves out further states, from +45 up.", "It isn't a half-metal: the minority spin has a gap of 0.43 eV, but the Fermi level lies 0.20 eV below it."]}}